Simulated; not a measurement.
{"material": "amorphous Zr₀.₈Al₀.₂O₁.₃₈N₀.₃₅ on GaN", "family": "amorphous insulators on GaN and silicon carbide", "design": {"channel": "GaN", "host": "Zr", "guest": "Al", "share": 0.2, "nitrogen": 0.2}, "what": "one periodic stack of amorphous Zr₀.₈Al₀.₂O₁.₃₈N₀.₃₅ and GaN(0001), with two interfaces", "formula": "Al8Ga120Zr33H18N136O63", "method": "Quenched from the melt with the learned potential PET-MAD, and partly relaxed in r²SCAN with the channel's inner planes held. The barriers use this stack's line-up, HSE06 edges for the channel, and dielectric-dependent PBE0 edges for the vibrating glass. The channel is two mirrored halves, whose backs are capped with hydrogen and face each other across a gap.", "check_against_measurements": {"summary": "Barriers for holes were compared with 18 photoemission values from three groups, mostly of simple oxides on GaN. A change of insulator within one group's values was 0.63 eV off, against 1.03 eV for predicting no change, but among the metal oxides alone it was hardly better than predicting no change. Barriers for electrons failed the same check (1.6 eV off, no better than no change), and oxynitrides, the interface's own dipole and the other properties are unchecked.", "properties": {"barrier for holes": {"bar": "missed, with an error in a change of 0.63 eV, where 0.5 was allowed and predicting no change gives 1.03", "least_change_taken_as_resolved": "0.65 eV"}}, "failed": {"barrier for electrons": "an error in a change of 1.63 eV, against a bar of 0.50 and 1.60 for predicting no change"}}, "known_limit": "Against 12 measured cases on GaN and SiC, ten of this method's conduction edges were within about 0.8 eV, as often high as low. MgO's was about 3 eV too low, and that of an oxide of Al and Ti 1.5 eV too high. So a change in the barrier for electrons between insulators was no better than predicting none.", "caveats": ["By our own rule, a cell is partly crystallised if its cations' strongest Bragg peak is over half a perfect crystal's. Glassy ones have 0.15 to 0.4 of it, and some lie between.", "The hybrid's gaps of these glasses can miss those of real films by about 2 eV either way. Silica's is 9.9 eV against a measured 8.9 (Afanas'ev and Stesmans, 2000), and MgO's barriers on GaN are 2.3 eV for holes and 0.1 for electrons, against a measured 1.2 and 2.8 (Supardan and colleagues, 2019)."], "against_photoemission": "This very pair wasn't compared. In the check's ZrO₂ on GaN, the insulator's conduction edge over the channel's valence edge is 0.32 eV below one group's measured value, and the barrier for holes is 0.75 eV above one group's measured value. Nitrogen moves the valence edge, and this design may miss by another amount.", "quench_ps": 13.8, "partly_crystallised": false, "strongest_bragg_peak_of_the_cations": 0.249, "barriers_ev": {"electrons": 1.107, "holes": 0.159}, "r2scan_gap_at_one_k_point_ev": 2.222, "largest_force_left_ev_angstrom": 0.091, "structure_from_learned_potential": {"lattice_angstrom": [[9.567, 5.524, 0.0], [-9.567, 5.524, 0.0], [0.0, 0.0, 45.943]], "sites_fractional": [["Ga", 0.0057, 0.5033, 0.6112], ["Ga", 0.1702, 0.8379, 0.6114], ["Ga", 0.0067, 0.0119, 0.6087], ["Ga", 0.1692, 0.3401, 0.6117], ["Ga", 0.3373, 0.6752, 0.6121], ["Ga", 0.3355, 0.1694, 0.6118], ["Ga", 0.5093, 0.5058, 0.609], ["Ga", 0.668, 0.838, 0.6119], ["Ga", 0.5017, 0.0044, 0.6098], ["Ga", 0.6723, 0.3435, 0.6106], ["Ga", 0.8381, 0.6737, 0.6078], ["Ga", 0.8404, 0.1718, 0.6107], ["N", 0.171, 0.6726, 0.5966], ["N", 0.3354, 0.0042, 0.5969], ["N", 0.1754, 0.1773, 0.5962], ["N", 0.3396, 0.5072, 0.5979], ["N", 0.5034, 0.8391, 0.5969], ["N", 0.5028, 0.3354, 0.5972], ["N", 0.6709, 0.6743, 0.5961], ["N", 0.8336, 0.0027, 0.5963], ["N", 0.6705, 0.1738, 0.5979], ["N", 0.8383, 0.5054, 0.5967], ["N", 0.0058, 0.8406, 0.5961], ["N", 0.0039, 0.3366, 0.5959], ["Ga", 0.1674, 0.6675, 0.5545], ["Ga", 0.3331, 0.0003, 0.5543], ["Ga", 0.1683, 0.1686, 0.5541], ["Ga", 0.3334, 0.5009, 0.5548], ["Ga", 0.5003, 0.8335, 0.5544], ["Ga", 0.4998, 0.3328, 0.5542], ["Ga", 0.6671, 0.6684, 0.5537], ["Ga", 0.8328, 0.9999, 0.5541], ["Ga", 0.6676, 0.1676, 0.5545], ["Ga", 0.8344, 0.5003, 0.554], ["Ga", 0.0016, 0.8346, 0.5538], ["Ga", 0.0008, 0.3337, 0.5541], ["N", 0.0, 0.5, 0.5402], ["N", 0.1667, 0.8333, 0.5402], ["N", 0.0, 0.0, 0.5402], ["N", 0.1667, 0.3333, 0.5402], ["N", 0.3333, 0.6667, 0.5402], ["N", 0.3333, 0.1667, 0.5402], ["N", 0.5, 0.5, 0.5402], ["N", 0.6667, 0.8333, 0.5402], ["N", 0.5, 0.0, 0.5402], ["N", 0.6667, 0.3333, 0.5402], ["N", 0.8333, 0.6667, 0.5402], ["N", 0.8333, 0.1667, 0.5402], ["Ga", 0.0, 0.5, 0.4976], ["Ga", 0.1667, 0.8333, 0.4976], ["Ga", 0.0, 0.0, 0.4976], ["Ga", 0.1667, 0.3333, 0.4976], ["Ga", 0.3333, 0.6667, 0.4976], ["Ga", 0.3333, 0.1667, 0.4976], ["Ga", 0.5, 0.5, 0.4976], ["Ga", 0.6667, 0.8333, 0.4976], ["Ga", 0.5, 0.0, 0.4976], ["Ga", 0.6667, 0.3333, 0.4976], ["Ga", 0.8333, 0.6667, 0.4976], ["Ga", 0.8333, 0.1667, 0.4976], ["N", 0.1667, 0.6667, 0.4837], ["N", 0.3333, 1.0, 0.4837], ["N", 0.1667, 0.1667, 0.4837], ["N", 0.3333, 0.5, 0.4837], ["N", 0.5, 0.8333, 0.4837], ["N", 0.5, 0.3333, 0.4837], ["N", 0.6667, 0.6667, 0.4837], ["N", 0.8333, 1.0, 0.4837], ["N", 0.6667, 0.1667, 0.4837], ["N", 0.8333, 0.5, 0.4837], ["N", 0.0, 0.8333, 0.4837], ["N", 1.0, 0.3333, 0.4837], ["Ga", 0.1667, 0.6667, 0.4411], ["Ga", 0.3333, 1.0, 0.4411], ["Ga", 0.1667, 0.1667, 0.4411], ["Ga", 0.3333, 0.5, 0.4411], ["Ga", 0.5, 0.8333, 0.4411], ["Ga", 0.5, 0.3333, 0.4411], ["Ga", 0.6667, 0.6667, 0.4411], ["Ga", 0.8333, 1.0, 0.4411], ["Ga", 0.6667, 0.1667, 0.4411], ["Ga", 0.8333, 0.5, 0.4411], ["Ga", 0.0, 0.8333, 0.4411], ["Ga", 1.0, 0.3333, 0.4411], ["N", 0.0, 0.5, 0.4272], ["N", 0.1667, 0.8333, 0.4272], ["N", 0.0, 0.0, 0.4272], ["N", 0.1667, 0.3333, 0.4272], ["N", 0.3333, 0.6667, 0.4272], ["N", 0.3333, 0.1667, 0.4272], ["N", 0.5, 0.5, 0.4272], ["N", 0.6667, 0.8333, 0.4272], ["N", 0.5, 0.0, 0.4272], ["N", 0.6667, 0.3333, 0.4272], ["N", 0.8333, 0.6667, 0.4272], ["N", 0.8333, 0.1667, 0.4272], ["Ga", 0.0, 0.5, 0.3846], ["Ga", 0.1667, 0.8333, 0.3846], ["Ga", 0.0, 0.0, 0.3846], ["Ga", 0.1667, 0.3333, 0.3846], ["Ga", 0.3333, 0.6667, 0.3846], ["Ga", 0.3333, 0.1667, 0.3846], ["Ga", 0.5, 0.5, 0.3846], ["Ga", 0.6667, 0.8333, 0.3846], ["Ga", 0.5, 0.0, 0.3846], ["Ga", 0.6667, 0.3333, 0.3846], ["Ga", 0.8333, 0.6667, 0.3846], ["Ga", 0.8333, 0.1667, 0.3846], ["N", 0.1667, 0.6667, 0.3707], ["N", 0.3333, 1.0, 0.3707], ["N", 0.1667, 0.1667, 0.3707], ["N", 0.3333, 0.5, 0.3707], ["N", 0.5, 0.8333, 0.3707], ["N", 0.5, 0.3333, 0.3707], ["N", 0.6667, 0.6667, 0.3707], ["N", 0.8333, 1.0, 0.3707], ["N", 0.6667, 0.1667, 0.3707], ["N", 0.8333, 0.5, 0.3707], ["N", 0.0, 0.8333, 0.3707], ["N", 1.0, 0.3333, 0.3707], ["H", 0.3333, 1.0, 0.3485], ["H", 0.1667, 0.1667, 0.3485], ["H", 0.3333, 0.5, 0.3485], ["H", 0.5, 0.8333, 0.3485], ["H", 0.6667, 0.6667, 0.3485], ["H", 0.6667, 0.1667, 0.3485], ["H", 0.8333, 0.5, 0.3485], ["H", 0.0, 0.8333, 0.3485], ["H", 1.0, 0.3333, 0.3485], ["Ga", 0.9968, 0.4979, 0.0074], ["Ga", 0.164, 0.8348, 0.0001], ["Ga", 0.9946, 0.9962, 0.0005], ["Ga", 0.1588, 0.3276, 0.0003], ["Ga", 0.3295, 0.6596, 0.9973], ["Ga", 0.332, 0.1641, 0.9984], ["Ga", 0.4953, 0.4955, 0.0002], ["Ga", 0.6618, 0.8273, 0.9989], ["Ga", 0.4966, 0.9939, 0.9982], ["Ga", 0.6639, 0.3285, 0.9983], ["Ga", 0.8295, 0.665, 0.0001], ["Ga", 0.8257, 0.1585, 0.9988], ["N", 0.1652, 0.6664, 0.0133], ["N", 0.3325, 0.9988, 0.0136], ["N", 0.1649, 0.1639, 0.0134], ["N", 0.3272, 0.494, 0.0134], ["N", 0.4934, 0.8261, 0.0133], ["N", 0.4972, 0.33, 0.0133], ["N", 0.661, 0.6618, 0.0139], ["N", 0.8285, 0.9948, 0.0141], ["N", 0.6632, 0.1627, 0.0133], ["N", 0.8291, 0.4965, 0.0142], ["N", 0.9962, 0.8305, 0.0139], ["N", 0.993, 0.3279, 0.014], ["Ga", 0.169, 0.6687, 0.0569], ["Ga", 0.3344, 0.0008, 0.0561], ["Ga", 0.1674, 0.1661, 0.0562], ["Ga", 0.3331, 0.4999, 0.0562], ["Ga", 0.4995, 0.8328, 0.0557], ["Ga", 0.4994, 0.3327, 0.056], ["Ga", 0.6656, 0.6666, 0.0563], ["Ga", 0.8324, 0.999, 0.0563], ["Ga", 0.6661, 0.1659, 0.0558], ["Ga", 0.8307, 0.4994, 0.0572], ["Ga", 0.9996, 0.8333, 0.0565], ["Ga", 0.9989, 0.3307, 0.0573], ["N", 0.0, 0.5, 0.0705], ["N", 0.1667, 0.8333, 0.0705], ["N", 0.0, 0.0, 0.0705], ["N", 0.1667, 0.3333, 0.0705], ["N", 0.3333, 0.6667, 0.0705], ["N", 0.3333, 0.1667, 0.0705], ["N", 0.5, 0.5, 0.0705], ["N", 0.6667, 0.8333, 0.0705], ["N", 0.5, 0.0, 0.0705], ["N", 0.6667, 0.3333, 0.0705], ["N", 0.8333, 0.6667, 0.0705], ["N", 0.8333, 0.1667, 0.0705], ["Ga", 0.0, 0.5, 0.1131], ["Ga", 0.1667, 0.8333, 0.1131], ["Ga", 0.0, 0.0, 0.1131], ["Ga", 0.1667, 0.3333, 0.1131], ["Ga", 0.3333, 0.6667, 0.1131], ["Ga", 0.3333, 0.1667, 0.1131], ["Ga", 0.5, 0.5, 0.1131], ["Ga", 0.6667, 0.8333, 0.1131], ["Ga", 0.5, 0.0, 0.1131], ["Ga", 0.6667, 0.3333, 0.1131], ["Ga", 0.8333, 0.6667, 0.1131], ["Ga", 0.8333, 0.1667, 0.1131], ["N", 0.1667, 0.6667, 0.127], ["N", 0.3333, 1.0, 0.127], ["N", 0.1667, 0.1667, 0.127], ["N", 0.3333, 0.5, 0.127], ["N", 0.5, 0.8333, 0.127], ["N", 0.5, 0.3333, 0.127], ["N", 0.6667, 0.6667, 0.127], ["N", 0.8333, 1.0, 0.127], ["N", 0.6667, 0.1667, 0.127], ["N", 0.8333, 0.5, 0.127], ["N", 0.0, 0.8333, 0.127], ["N", 1.0, 0.3333, 0.127], ["Ga", 0.1667, 0.6667, 0.1696], ["Ga", 0.3333, 1.0, 0.1696], ["Ga", 0.1667, 0.1667, 0.1696], ["Ga", 0.3333, 0.5, 0.1696], ["Ga", 0.5, 0.8333, 0.1696], ["Ga", 0.5, 0.3333, 0.1696], ["Ga", 0.6667, 0.6667, 0.1696], ["Ga", 0.8333, 1.0, 0.1696], ["Ga", 0.6667, 0.1667, 0.1696], ["Ga", 0.8333, 0.5, 0.1696], ["Ga", 0.0, 0.8333, 0.1696], ["Ga", 1.0, 0.3333, 0.1696], ["N", 0.0, 0.5, 0.1835], ["N", 0.1667, 0.8333, 0.1835], ["N", 0.0, 0.0, 0.1835], ["N", 0.1667, 0.3333, 0.1835], ["N", 0.3333, 0.6667, 0.1835], ["N", 0.3333, 0.1667, 0.1835], ["N", 0.5, 0.5, 0.1835], ["N", 0.6667, 0.8333, 0.1835], ["N", 0.5, 0.0, 0.1835], ["N", 0.6667, 0.3333, 0.1835], ["N", 0.8333, 0.6667, 0.1835], ["N", 0.8333, 0.1667, 0.1835], ["Ga", 0.0, 0.5, 0.2261], ["Ga", 0.1667, 0.8333, 0.2261], ["Ga", 0.0, 0.0, 0.2261], ["Ga", 0.1667, 0.3333, 0.2261], ["Ga", 0.3333, 0.6667, 0.2261], ["Ga", 0.3333, 0.1667, 0.2261], ["Ga", 0.5, 0.5, 0.2261], ["Ga", 0.6667, 0.8333, 0.2261], ["Ga", 0.5, 0.0, 0.2261], ["Ga", 0.6667, 0.3333, 0.2261], ["Ga", 0.8333, 0.6667, 0.2261], ["Ga", 0.8333, 0.1667, 0.2261], ["N", 0.1667, 0.6667, 0.2401], ["N", 0.3333, 1.0, 0.2401], ["N", 0.1667, 0.1667, 0.2401], ["N", 0.3333, 0.5, 0.2401], ["N", 0.5, 0.8333, 0.2401], ["N", 0.5, 0.3333, 0.2401], ["N", 0.6667, 0.6667, 0.2401], ["N", 0.8333, 1.0, 0.2401], ["N", 0.6667, 0.1667, 0.2401], ["N", 0.8333, 0.5, 0.2401], ["N", 0.0, 0.8333, 0.2401], ["N", 1.0, 0.3333, 0.2401], ["H", 0.3333, 1.0, 0.2623], ["H", 0.1667, 0.1667, 0.2623], ["H", 0.3333, 0.5, 0.2623], ["H", 0.5, 0.8333, 0.2623], ["H", 0.6667, 0.6667, 0.2623], ["H", 0.6667, 0.1667, 0.2623], ["H", 0.8333, 0.5, 0.2623], ["H", 0.0, 0.8333, 0.2623], ["H", 1.0, 0.3333, 0.2623], ["O", 0.1325, 0.3173, 0.9595], ["Zr", 0.5059, 0.1617, 0.9338], ["O", 0.919, 0.7313, 0.7421], ["O", 0.3377, 0.3783, 0.7019], ["N", 0.3509, 0.6883, 0.6536], ["O", 0.7306, 0.4102, 0.8213], ["Zr", 0.6485, 0.0954, 0.7323], ["O", 0.6579, 0.8286, 0.9591], ["O", 0.8636, 0.0823, 0.9074], ["O", 0.5056, 0.3932, 0.8491], ["O", 0.6445, 0.5607, 0.7186], ["N", 0.461, 0.8228, 0.9047], ["Zr", 0.1691, 0.438, 0.7836], ["Zr", 0.2252, 0.7954, 0.8172], ["Zr", 0.1545, 0.9971, 0.9335], ["N", 0.6531, 0.3325, 0.9575], ["O", 0.996, 0.4302, 0.7617], ["O", 0.5311, 0.328, 0.9023], ["Al", 0.396, 0.3276, 0.8804], ["Zr", 0.1836, 0.1879, 0.6777], ["O", 0.377, 0.8465, 0.6994], ["Zr", 0.3345, 0.9989, 0.6807], ["N", 0.2908, 0.4359, 0.8208], ["Zr", 0.5861, 0.9764, 0.7981], ["O", 0.6627, 0.9792, 0.6968], ["O", 0.2055, 0.5297, 0.8748], ["Zr", 0.3766, 0.5186, 0.6682], ["Zr", 0.9843, 0.7136, 0.887], ["Al", 0.0506, 0.8824, 0.7214], ["N", 0.8385, 0.1695, 0.6522], ["Zr", 0.0029, 0.3466, 0.6797], ["O", 0.7887, 0.479, 0.758], ["Zr", 0.045, 0.4725, 0.8506], ["O", 0.473, 0.6631, 0.7015], ["O", 0.3167, 0.9755, 0.8458], ["O", 0.2021, 0.5962, 0.8175], ["O", 0.841, 0.7301, 0.7908], ["O", 0.7042, 0.0949, 0.8379], ["O", 0.5589, 0.6467, 0.8287], ["Zr", 0.9876, 0.5768, 0.7363], ["O", 0.8072, 0.2576, 0.7057], ["N", 0.0137, 0.018, 0.6493], ["N", 0.6872, 0.1608, 0.7757], ["N", 0.3021, 0.6275, 0.9564], ["Al", 0.9971, 0.8502, 0.6608], ["O", 0.8085, 0.6474, 0.9611], ["O", 0.331, 0.1559, 0.6531], ["O", 0.6597, 0.845, 0.6528], ["N", 0.3014, 0.3592, 0.765], ["O", 0.3807, 0.4648, 0.8963], ["Zr", 0.176, 0.1546, 0.779], ["Al", 0.7445, 0.6138, 0.7557], ["O", 0.5433, 0.9071, 0.7517], ["Zr", 0.9155, 0.1265, 0.8182], ["O", 0.3282, 0.992, 0.9099], ["O", 0.9635, 0.3458, 0.8139], ["Zr", 0.7022, 0.4516, 0.8625], ["Zr", 0.4502, 0.4222, 0.8061], ["O", 0.3327, 0.1531, 0.9569], ["O", 0.056, 0.666, 0.8492], ["O", 0.3176, 0.6097, 0.7557], ["Zr", 0.6444, 0.9599, 0.9332], ["Zr", 0.4385, 0.5205, 0.7362], ["O", 0.9229, 0.8609, 0.6948], ["Zr", 0.8452, 0.9998, 0.6756], ["O", 0.3798, 0.9052, 0.7866], ["Zr", 0.6755, 0.187, 0.6699], ["N", 0.16, 0.8427, 0.6539], ["Zr", 0.8135, 0.3599, 0.7884], ["Al", 0.9884, 0.1517, 0.9421], ["O", 0.1266, 0.6984, 0.9092], ["Zr", 0.7231, 0.5431, 0.6792], ["Zr", 0.0371, 0.0824, 0.8781], ["O", 0.2021, 0.0395, 0.7035], ["O", 0.007, 0.1636, 0.6982], ["Zr", 0.3149, 0.7891, 0.7476], ["N", 0.1821, 0.3484, 0.6535], ["O", 0.5003, 0.0191, 0.6511], ["O", 0.479, 0.4844, 0.9581], ["O", 0.8346, 0.1393, 0.959], ["N", 0.025, 0.4981, 0.6513], ["O", 0.1302, 0.1769, 0.9165], ["N", 0.1268, 0.7226, 0.7714], ["Zr", 0.6659, 0.4995, 0.9379], ["O", 0.3465, 0.1977, 0.8051], ["O", 0.5388, 0.5163, 0.65], ["Zr", 0.3695, 0.6099, 0.8479], ["O", 0.09, 0.9746, 0.7555], ["O", 0.0091, 0.0147, 0.9601], ["O", 0.1699, 0.8525, 0.9598], ["O", 0.6785, 0.3595, 0.6531], ["O", 0.5241, 0.1323, 0.7057], ["O", 0.8599, 0.9557, 0.8503], ["Zr", 0.2996, 0.7897, 0.9342], ["Zr", 0.7625, 0.7772, 0.8258], ["N", 0.4993, 0.9886, 0.9568], ["O", 0.8459, 0.6927, 0.6485], ["O", 0.5744, 0.5575, 0.7713], ["O", 0.1417, 0.78, 0.7149], ["O", 0.8504, 0.3809, 0.8718], ["N", 0.6132, 0.1118, 0.8998], ["O", 0.4286, 0.8203, 0.8382], ["O", 0.9909, 0.237, 0.8592], ["O", 0.1242, 0.9096, 0.8097], ["O", 0.8826, 0.5527, 0.697], ["Al", 0.2396, 0.0741, 0.8331], ["O", 0.7964, 0.5564, 0.9027], ["Zr", 0.7913, 0.1762, 0.877], ["Zr", 0.4448, 0.9563, 0.8773], ["Zr", 0.3094, 0.4665, 0.9372], ["O", 0.2525, 0.172, 0.8665], ["O", 0.0275, 0.2086, 0.7797], ["O", 0.1138, 0.5202, 0.707], ["Zr", 0.167, 0.6695, 0.6744], ["Al", 0.51, 0.8203, 0.6794], ["N", 0.0329, 0.9098, 0.896], ["Al", 0.0212, 0.8139, 0.778], ["O", 0.0889, 0.105, 0.8225], ["O", 0.7491, 0.9386, 0.7992], ["O", 0.8028, 0.6578, 0.8536]]}, "structure_after_r2scan": {"lattice_angstrom": [[9.567, 5.524, 0.0], [-9.567, 5.524, 0.0], [0.0, 0.0, 45.943]], "sites_fractional": [["Ga", 0.0055, 0.5014, 0.6119], ["Ga", 0.1691, 0.8356, 0.6119], ["Ga", 0.0052, 0.0096, 0.6092], ["Ga", 0.1689, 0.338, 0.6121], ["Ga", 0.3373, 0.6737, 0.6124], ["Ga", 0.3346, 0.1673, 0.612], ["Ga", 0.509, 0.5041, 0.6092], ["Ga", 0.6669, 0.8363, 0.6121], ["Ga", 0.501, 0.0032, 0.6101], ["Ga", 0.6714, 0.3418, 0.611], ["Ga", 0.8371, 0.672, 0.6081], ["Ga", 0.8392, 0.1701, 0.6114], ["N", 0.1706, 0.6708, 0.5969], ["N", 0.3344, 0.0024, 0.5971], ["N", 0.1745, 0.1751, 0.5965], ["N", 0.3395, 0.5055, 0.5979], ["N", 0.5032, 0.8385, 0.5971], ["N", 0.5022, 0.3336, 0.5974], ["N", 0.6704, 0.673, 0.5962], ["N", 0.8326, 0.0012, 0.5966], ["N", 0.6699, 0.1728, 0.598], ["N", 0.8378, 0.5039, 0.597], ["N", 0.005, 0.8388, 0.5962], ["N", 0.0035, 0.3348, 0.5963], ["Ga", 0.1673, 0.6674, 0.5547], ["Ga", 0.3329, 0.0, 0.5545], ["Ga", 0.1683, 0.1686, 0.5543], ["Ga", 0.3333, 0.5007, 0.5549], ["Ga", 0.5003, 0.8335, 0.5545], ["Ga", 0.4998, 0.3326, 0.5544], ["Ga", 0.6671, 0.6684, 0.5538], ["Ga", 0.8327, 0.9999, 0.5544], ["Ga", 0.6675, 0.1676, 0.5547], ["Ga", 0.8345, 0.5001, 0.5543], ["Ga", 0.0016, 0.8345, 0.554], ["Ga", 0.0007, 0.3334, 0.5544], ["N", 0.0, 0.5, 0.5402], ["N", 0.1667, 0.8333, 0.5402], ["N", 0.0, 0.0, 0.5402], ["N", 0.1667, 0.3333, 0.5402], ["N", 0.3333, 0.6667, 0.5402], ["N", 0.3333, 0.1667, 0.5402], ["N", 0.5, 0.5, 0.5402], ["N", 0.6667, 0.8333, 0.5402], ["N", 0.5, 0.0, 0.5402], ["N", 0.6667, 0.3333, 0.5402], ["N", 0.8333, 0.6667, 0.5402], ["N", 0.8333, 0.1667, 0.5402], ["Ga", 0.0, 0.5, 0.4976], ["Ga", 0.1667, 0.8333, 0.4976], ["Ga", 0.0, 0.0, 0.4976], ["Ga", 0.1667, 0.3333, 0.4976], ["Ga", 0.3333, 0.6667, 0.4976], ["Ga", 0.3333, 0.1667, 0.4976], ["Ga", 0.5, 0.5, 0.4976], ["Ga", 0.6667, 0.8333, 0.4976], ["Ga", 0.5, 0.0, 0.4976], ["Ga", 0.6667, 0.3333, 0.4976], ["Ga", 0.8333, 0.6667, 0.4976], ["Ga", 0.8333, 0.1667, 0.4976], ["N", 0.1667, 0.6667, 0.4837], ["N", 0.3333, 1.0, 0.4837], ["N", 0.1667, 0.1667, 0.4837], ["N", 0.3333, 0.5, 0.4837], ["N", 0.5, 0.8333, 0.4837], ["N", 0.5, 0.3333, 0.4837], ["N", 0.6667, 0.6667, 0.4837], ["N", 0.8333, 1.0, 0.4837], ["N", 0.6667, 0.1667, 0.4837], ["N", 0.8333, 0.5, 0.4837], ["N", 0.0, 0.8333, 0.4837], ["N", 1.0, 0.3333, 0.4837], ["Ga", 0.1667, 0.6667, 0.4411], ["Ga", 0.3333, 1.0, 0.4411], ["Ga", 0.1667, 0.1667, 0.4411], ["Ga", 0.3333, 0.5, 0.4411], ["Ga", 0.5, 0.8333, 0.4411], ["Ga", 0.5, 0.3333, 0.4411], ["Ga", 0.6667, 0.6667, 0.4411], ["Ga", 0.8333, 1.0, 0.4411], ["Ga", 0.6667, 0.1667, 0.4411], ["Ga", 0.8333, 0.5, 0.4411], ["Ga", 0.0, 0.8333, 0.4411], ["Ga", 1.0, 0.3333, 0.4411], ["N", 0.0, 0.5, 0.4272], ["N", 0.1667, 0.8333, 0.4272], ["N", 0.0, 0.0, 0.4272], ["N", 0.1667, 0.3333, 0.4272], ["N", 0.3333, 0.6667, 0.4272], ["N", 0.3333, 0.1667, 0.4272], ["N", 0.5, 0.5, 0.4272], ["N", 0.6667, 0.8333, 0.4272], ["N", 0.5, 0.0, 0.4272], ["N", 0.6667, 0.3333, 0.4272], ["N", 0.8333, 0.6667, 0.4272], ["N", 0.8333, 0.1667, 0.4272], ["Ga", 0.0, 0.5, 0.3846], ["Ga", 0.1667, 0.8333, 0.3846], ["Ga", 0.0, 0.0, 0.3846], ["Ga", 0.1667, 0.3333, 0.3846], ["Ga", 0.3333, 0.6667, 0.3846], ["Ga", 0.3333, 0.1667, 0.3846], ["Ga", 0.5, 0.5, 0.3846], ["Ga", 0.6667, 0.8333, 0.3846], ["Ga", 0.5, 0.0, 0.3846], ["Ga", 0.6667, 0.3333, 0.3846], ["Ga", 0.8333, 0.6667, 0.3846], ["Ga", 0.8333, 0.1667, 0.3846], ["N", 0.1667, 0.6667, 0.3707], ["N", 0.3333, 1.0, 0.3707], ["N", 0.1667, 0.1667, 0.3707], ["N", 0.3333, 0.5, 0.3707], ["N", 0.5, 0.8333, 0.3707], ["N", 0.5, 0.3333, 0.3707], ["N", 0.6667, 0.6667, 0.3707], ["N", 0.8333, 1.0, 0.3707], ["N", 0.6667, 0.1667, 0.3707], ["N", 0.8333, 0.5, 0.3707], ["N", 0.0, 0.8333, 0.3707], ["N", 1.0, 0.3333, 0.3707], ["H", 0.3333, 1.0, 0.3485], ["H", 0.1667, 0.1667, 0.3485], ["H", 0.3333, 0.5, 0.3485], ["H", 0.5, 0.8333, 0.3485], ["H", 0.6667, 0.6667, 0.3485], ["H", 0.6667, 0.1667, 0.3485], ["H", 0.8333, 0.5, 0.3485], ["H", 0.0, 0.8333, 0.3485], ["H", 1.0, 0.3333, 0.3485], ["Ga", 0.9979, 0.4982, 0.0068], ["Ga", 0.1651, 0.8352, 0.0], ["Ga", 0.9953, 0.9958, 0.0004], ["Ga", 0.1596, 0.3271, 0.0004], ["Ga", 0.3304, 0.6602, 0.9972], ["Ga", 0.3327, 0.164, 0.9985], ["Ga", 0.496, 0.4956, 0.0004], ["Ga", 0.6627, 0.8278, 0.9989], ["Ga", 0.4979, 0.994, 0.998], ["Ga", 0.6644, 0.3286, 0.9984], ["Ga", 0.8296, 0.6646, 0.0003], ["Ga", 0.8268, 0.1587, 0.9989], ["N", 0.166, 0.6667, 0.0134], ["N", 0.3335, 0.9991, 0.0137], ["N", 0.1656, 0.1636, 0.0135], ["N", 0.3278, 0.494, 0.0135], ["N", 0.4945, 0.8263, 0.0133], ["N", 0.4975, 0.3299, 0.0136], ["N", 0.6615, 0.662, 0.0142], ["N", 0.8296, 0.9948, 0.0142], ["N", 0.6643, 0.1627, 0.0134], ["N", 0.8302, 0.4967, 0.0143], ["N", 0.997, 0.8303, 0.0139], ["N", 0.9942, 0.3285, 0.014], ["Ga", 0.169, 0.6688, 0.0567], ["Ga", 0.3345, 0.0008, 0.0559], ["Ga", 0.1674, 0.1661, 0.0561], ["Ga", 0.3331, 0.4999, 0.0561], ["Ga", 0.4996, 0.8329, 0.0556], ["Ga", 0.4993, 0.3325, 0.056], ["Ga", 0.6656, 0.6667, 0.0563], ["Ga", 0.8324, 0.9989, 0.0563], ["Ga", 0.666, 0.1658, 0.0557], ["Ga", 0.8309, 0.4993, 0.057], ["Ga", 0.9997, 0.8333, 0.0564], ["Ga", 0.9989, 0.3307, 0.0571], ["N", 0.0, 0.5, 0.0705], ["N", 0.1667, 0.8333, 0.0705], ["N", 0.0, 0.0, 0.0705], ["N", 0.1667, 0.3333, 0.0705], ["N", 0.3333, 0.6667, 0.0705], ["N", 0.3333, 0.1667, 0.0705], ["N", 0.5, 0.5, 0.0705], ["N", 0.6667, 0.8333, 0.0705], ["N", 0.5, 0.0, 0.0705], ["N", 0.6667, 0.3333, 0.0705], ["N", 0.8333, 0.6667, 0.0705], ["N", 0.8333, 0.1667, 0.0705], ["Ga", 0.0, 0.5, 0.1131], ["Ga", 0.1667, 0.8333, 0.1131], ["Ga", 0.0, 0.0, 0.1131], ["Ga", 0.1667, 0.3333, 0.1131], ["Ga", 0.3333, 0.6667, 0.1131], ["Ga", 0.3333, 0.1667, 0.1131], ["Ga", 0.5, 0.5, 0.1131], ["Ga", 0.6667, 0.8333, 0.1131], ["Ga", 0.5, 0.0, 0.1131], ["Ga", 0.6667, 0.3333, 0.1131], ["Ga", 0.8333, 0.6667, 0.1131], ["Ga", 0.8333, 0.1667, 0.1131], ["N", 0.1667, 0.6667, 0.127], ["N", 0.3333, 1.0, 0.127], ["N", 0.1667, 0.1667, 0.127], ["N", 0.3333, 0.5, 0.127], ["N", 0.5, 0.8333, 0.127], ["N", 0.5, 0.3333, 0.127], ["N", 0.6667, 0.6667, 0.127], ["N", 0.8333, 1.0, 0.127], ["N", 0.6667, 0.1667, 0.127], ["N", 0.8333, 0.5, 0.127], ["N", 0.0, 0.8333, 0.127], ["N", 1.0, 0.3333, 0.127], ["Ga", 0.1667, 0.6667, 0.1696], ["Ga", 0.3333, 1.0, 0.1696], ["Ga", 0.1667, 0.1667, 0.1696], ["Ga", 0.3333, 0.5, 0.1696], ["Ga", 0.5, 0.8333, 0.1696], ["Ga", 0.5, 0.3333, 0.1696], ["Ga", 0.6667, 0.6667, 0.1696], ["Ga", 0.8333, 1.0, 0.1696], ["Ga", 0.6667, 0.1667, 0.1696], ["Ga", 0.8333, 0.5, 0.1696], ["Ga", 0.0, 0.8333, 0.1696], ["Ga", 1.0, 0.3333, 0.1696], ["N", 0.0, 0.5, 0.1835], ["N", 0.1667, 0.8333, 0.1835], ["N", 0.0, 0.0, 0.1835], ["N", 0.1667, 0.3333, 0.1835], ["N", 0.3333, 0.6667, 0.1835], ["N", 0.3333, 0.1667, 0.1835], ["N", 0.5, 0.5, 0.1835], ["N", 0.6667, 0.8333, 0.1835], ["N", 0.5, 0.0, 0.1835], ["N", 0.6667, 0.3333, 0.1835], ["N", 0.8333, 0.6667, 0.1835], ["N", 0.8333, 0.1667, 0.1835], ["Ga", 0.0, 0.5, 0.2261], ["Ga", 0.1667, 0.8333, 0.2261], ["Ga", 0.0, 0.0, 0.2261], ["Ga", 0.1667, 0.3333, 0.2261], ["Ga", 0.3333, 0.6667, 0.2261], ["Ga", 0.3333, 0.1667, 0.2261], ["Ga", 0.5, 0.5, 0.2261], ["Ga", 0.6667, 0.8333, 0.2261], ["Ga", 0.5, 0.0, 0.2261], ["Ga", 0.6667, 0.3333, 0.2261], ["Ga", 0.8333, 0.6667, 0.2261], ["Ga", 0.8333, 0.1667, 0.2261], ["N", 0.1667, 0.6667, 0.2401], ["N", 0.3333, 1.0, 0.2401], ["N", 0.1667, 0.1667, 0.2401], ["N", 0.3333, 0.5, 0.2401], ["N", 0.5, 0.8333, 0.2401], ["N", 0.5, 0.3333, 0.2401], ["N", 0.6667, 0.6667, 0.2401], ["N", 0.8333, 1.0, 0.2401], ["N", 0.6667, 0.1667, 0.2401], ["N", 0.8333, 0.5, 0.2401], ["N", 0.0, 0.8333, 0.2401], ["N", 1.0, 0.3333, 0.2401], ["H", 0.3333, 1.0, 0.2623], ["H", 0.1667, 0.1667, 0.2623], ["H", 0.3333, 0.5, 0.2623], ["H", 0.5, 0.8333, 0.2623], ["H", 0.6667, 0.6667, 0.2623], ["H", 0.6667, 0.1667, 0.2623], ["H", 0.8333, 0.5, 0.2623], ["H", 0.0, 0.8333, 0.2623], ["H", 1.0, 0.3333, 0.2623], ["O", 0.1335, 0.3154, 0.9598], ["Zr", 0.5083, 0.1613, 0.9341], ["O", 0.9171, 0.7269, 0.7426], ["O", 0.3342, 0.3721, 0.7022], ["N", 0.3496, 0.6837, 0.654], ["O", 0.7303, 0.4072, 0.8218], ["Zr", 0.6475, 0.0904, 0.7331], ["O", 0.6584, 0.8281, 0.9593], ["O", 0.8642, 0.0804, 0.9081], ["O", 0.506, 0.3926, 0.8497], ["O", 0.6424, 0.5569, 0.7191], ["N", 0.4618, 0.8229, 0.9044], ["Zr", 0.1682, 0.4341, 0.7841], ["Zr", 0.2227, 0.7939, 0.8174], ["Zr", 0.1575, 0.9974, 0.9332], ["N", 0.6534, 0.3328, 0.9578], ["O", 0.9951, 0.4289, 0.7625], ["O", 0.5343, 0.327, 0.9025], ["Al", 0.3979, 0.3265, 0.881], ["Zr", 0.1811, 0.1833, 0.6781], ["O", 0.3746, 0.8414, 0.6994], ["Zr", 0.334, 0.9959, 0.6811], ["N", 0.291, 0.434, 0.8213], ["Zr", 0.5823, 0.9715, 0.7991], ["O", 0.6604, 0.9724, 0.6976], ["O", 0.2098, 0.5321, 0.8751], ["Zr", 0.3745, 0.5136, 0.6686], ["Zr", 0.9831, 0.7125, 0.8867], ["Al", 0.0493, 0.878, 0.7218], ["N", 0.8358, 0.1658, 0.6529], ["Zr", 0.9995, 0.3412, 0.6802], ["O", 0.7858, 0.4751, 0.7586], ["Zr", 0.0468, 0.4714, 0.8511], ["O", 0.4692, 0.6572, 0.702], ["O", 0.3115, 0.9699, 0.8467], ["O", 0.2026, 0.595, 0.8178], ["O", 0.838, 0.7283, 0.7911], ["O", 0.6983, 0.0919, 0.8394], ["O", 0.5599, 0.6456, 0.8296], ["Zr", 0.9835, 0.5716, 0.7367], ["O", 0.805, 0.2532, 0.7063], ["N", 0.01, 0.0126, 0.6498], ["N", 0.6867, 0.1566, 0.7766], ["N", 0.3031, 0.6292, 0.9564], ["Al", 0.9947, 0.8457, 0.6612], ["O", 0.8063, 0.6457, 0.9615], ["O", 0.3277, 0.1515, 0.6532], ["O", 0.6576, 0.842, 0.653], ["N", 0.299, 0.3533, 0.7658], ["O", 0.3825, 0.4609, 0.8977], ["Zr", 0.1738, 0.1491, 0.78], ["Al", 0.7418, 0.6101, 0.7561], ["O", 0.5422, 0.9035, 0.7527], ["Zr", 0.9135, 0.125, 0.819], ["O", 0.332, 0.9938, 0.9099], ["O", 0.9621, 0.3436, 0.8146], ["Zr", 0.7028, 0.4509, 0.863], ["Zr", 0.4486, 0.4175, 0.8065], ["O", 0.3347, 0.1525, 0.9573], ["O", 0.0578, 0.665, 0.8494], ["O", 0.3158, 0.6049, 0.7563], ["Zr", 0.6447, 0.9568, 0.9327], ["Zr", 0.4352, 0.5141, 0.7368], ["O", 0.9211, 0.8567, 0.6953], ["Zr", 0.8421, 0.9936, 0.6763], ["O", 0.3772, 0.9039, 0.7868], ["Zr", 0.6732, 0.1836, 0.6707], ["N", 0.1571, 0.8369, 0.6543], ["Zr", 0.8124, 0.3572, 0.7889], ["Al", 0.9885, 0.1484, 0.9422], ["O", 0.1248, 0.6987, 0.9097], ["Zr", 0.72, 0.5399, 0.6795], ["Zr", 0.0373, 0.0817, 0.8781], ["O", 0.2003, 0.0343, 0.7037], ["O", 0.0045, 0.1589, 0.6984], ["Zr", 0.3121, 0.7845, 0.7485], ["N", 0.1809, 0.3445, 0.6539], ["O", 0.4983, 0.0184, 0.6512], ["O", 0.4777, 0.4832, 0.9588], ["O", 0.8366, 0.1385, 0.9595], ["N", 0.0228, 0.494, 0.6519], ["O", 0.1302, 0.1736, 0.9168], ["N", 0.1247, 0.7197, 0.7721], ["Zr", 0.6646, 0.499, 0.938], ["O", 0.3447, 0.1946, 0.8063], ["O", 0.5364, 0.5129, 0.65], ["Zr", 0.37, 0.6121, 0.8471], ["O", 0.0864, 0.9711, 0.7558], ["O", 0.0105, 0.0127, 0.9603], ["O", 0.1719, 0.8529, 0.96], ["O", 0.6772, 0.3553, 0.6534], ["O", 0.5219, 0.1266, 0.7062], ["O", 0.8562, 0.9556, 0.8516], ["Zr", 0.3001, 0.7891, 0.9336], ["Zr", 0.7628, 0.7772, 0.8265], ["N", 0.5009, 0.9875, 0.9568], ["O", 0.8436, 0.6894, 0.6488], ["O", 0.5719, 0.5529, 0.7717], ["O", 0.1392, 0.7749, 0.7154], ["O", 0.8529, 0.3826, 0.8727], ["N", 0.6163, 0.1108, 0.9009], ["O", 0.4305, 0.8228, 0.8376], ["O", 0.9923, 0.2391, 0.8602], ["O", 0.1223, 0.9087, 0.8098], ["O", 0.8776, 0.5477, 0.6974], ["Al", 0.2377, 0.0712, 0.8342], ["O", 0.7956, 0.5577, 0.9031], ["Zr", 0.793, 0.1771, 0.8776], ["Zr", 0.4506, 0.9591, 0.8768], ["Zr", 0.3089, 0.4655, 0.9374], ["O", 0.2545, 0.1709, 0.8674], ["O", 0.027, 0.205, 0.7809], ["O", 0.1091, 0.5153, 0.7073], ["Zr", 0.1661, 0.6662, 0.6748], ["Al", 0.5081, 0.814, 0.6802], ["N", 0.0354, 0.9101, 0.896], ["Al", 0.018, 0.8108, 0.7783], ["O", 0.0865, 0.1023, 0.8244], ["O", 0.7477, 0.9375, 0.8004], ["O", 0.8047, 0.6574, 0.8537]]}, "definitions": "The barrier for holes is the channel's valence edge less the insulator's, and that for electrons is the insulator's conduction edge less the channel's. By our own rule, the glass's valence edge passes over one filled level for every 20 anions, which in oxides usually puts it 0.2 to 0.7 eV under the highest, and with nitrogen can put it further. Its conduction edge passes over up to as many empty levels that are spread over fewer than ten atoms.", "run_times": ["r²SCAN and HSE06 on the channel's crystal (4 atoms): 11 s on 16 vCPUs (Intel Xeon).", "melt, quench and vibrations of the glass with PET-MAD, 6 runs (109 atoms): 1,829 to 2,073 s each on 4 vCPUs (AMD EPYC).", "r²SCAN relaxation of the glass in the DFT code, 6 runs (109 atoms): 206 to 485 s each on 16 vCPUs (AMD EPYC, Intel Xeon).", "levels of the glass in the DFT code, once with HSE06 and twice with dielectric-dependent PBE0, 6 runs (109 atoms): 236 to 750 s each on 16 vCPUs (AMD EPYC, Intel Xeon).", "melt and quench of the insulator on the channel with PET-MAD, 10 runs (288 atoms): 1,097 to 1,921 s each on 16 vCPUs (AMD EPYC, Intel Xeon).", "r²SCAN relaxation of the stack in the DFT code, 10 runs (378 atoms): 381 to 958 s each on 16 vCPUs (AMD EPYC, Intel Xeon)."]}